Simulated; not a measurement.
{"layers_of": "BH", "formula": "BH", "series": "Only the coverage changes.", "face": "Ir(100)", "about": "Part of a network of reactions for the thermal atomic layer deposition of Ir on itself. The slab was cut from the crystal at rev-vdW-DF2's lattice (a = 3.859 Å), and is 7.7 Å thick, with its lowest 60% of atoms held. In rev-vdW-DF2 its surface energy is 22% above that of the lowest face that was tried, (111). In rev-vdW-DF2's tests of this slab with Cl, CO and an adatom, a finer k-mesh than the energies' moved an energy of adsorption by up to 0.009 eV (0.5%), a wider cell (where the site was the same) by 0.02 eV (0.9%), and more held layers by 0.06 eV (3.3%), where the percentages are of those energies' mean size. This face is as it was cut. A real clean Ir(100) takes on a denser, nearly hexagonal top layer, which many adsorbates undo, and which wasn't calculated.", "method": "Plane-wave PAW DFT in our DFT code. rev-vdW-DF2 made the structures and vibrations, from starts that learned potentials proposed, and r²SCAN+rVV10, optB88-vdW and RPBE are single points on those structures. optB88-vdW is close kin to rev-vdW-DF2, so their agreement shows little. RPBE has no dispersion, so it binds large fragments too weakly, to the slab and to each other. A star marks what is adsorbed. Energies are electronic, with no zero-point energy unless they say so. PET-MAD ran with D3 dispersion. The slab is Ir80, with its lowest 48 atoms held, in a cell of 1.19 nm² by 25 Å, with a dipole correction. Its k-mesh is 2×2 shifted for structures and 3×3 shifted for energies, which are extrapolated from a Gaussian smearing of 0.2 eV. Each energy had a search for lower electronic states. rev-vdW-DF2's also tested for a magnet, and the other methods have spin only where it found one. Each layer is the lowest that was found with every copy whole and touching the slab, and with no atom of the slab over about 1.8 Å from its site. It has to repeat with the cell, so an order that doesn't fit is missed. Copies may not come within bonding distance, of about 1.25 single bonds, except by metal, Si or B atoms, or as bare P. Nothing here tests a layer against breaking up, or against a compound of the film.", "known_errors": ["Against 9 binding energies of H, O and small molecules on Ru, Rh and Ir, derived from measurements, the mean absolute error was 0.33 eV (29% of the mean size) in rev-vdW-DF2, 0.49 (43%) in r²SCAN+rVV10, 0.33 (29%) in optB88-vdW and 0.29 (25%) in RPBE. In rev-vdW-DF2, all of them were too strong. RPBE's error is mostly that of NH₃ and two alkanes, which it binds too weakly or not at all. In rev-vdW-DF2, 7 differences between them of over 0.2 eV (0.61 on average) were 25% off, and 100% had the right sign. So rev-vdW-DF2 missed our pass mark (0.2 eV and 25%, with differences under 50% off and 85% right in sign). Trends between faces are barely tested. No measured case had a halogen, a precursor or a large ligand, or was on Mo or a compound.", "Against the 7 densest layers seen in vacuum on Ru and Rh, the mean absolute error was 0.10 of a layer (17% of the mean size) in rev-vdW-DF2, 0.14 (23%) in r²SCAN+rVV10, 0.10 (17%) in optB88-vdW and 0.08 (14%) in RPBE. Ours end where one more molecule binds by under 30 kT, partly at assumed temperatures, and Cl's and Br's were 56% and 31% too dense in rev-vdW-DF2, though slow sticking may limit the measured ones. Against 2 measured falls of binding with coverage on Ru, the mean absolute error was 0.18 eV (41% of the mean size) in rev-vdW-DF2, 0.15 (34%) in r²SCAN+rVV10, 0.18 (40%) in optB88-vdW and 0.07 (16%) in RPBE. So rev-vdW-DF2 met our pass mark (20% in the layers, and 0.2 eV and 50% in the falls). No measured case was of a large ligand, or on Mo or a compound.", "For 42 random fragments and faces, a search twice as long from another seed differed by 0.010 eV a copy on average over 216 counts (4% of their mean change with coverage), and 0.24 at worst, where no atom of the slab had moved by over 0.8 Å. Where one had, it was 0.037 eV a copy on average over 69 counts (11% of their mean change with coverage), and 0.23 at worst.", "In 54 random cases with no spin in the narrower cells, VASP's r²SCAN+rVV10 gave the changes in a copy's mean energy with coverage within 0.011 eV of this program's on average (2.4% of their mean size), and 0.05 eV at worst."], "search": "At each count the learned potential PET-MAD began 64 to 96 relaxations, of ordered and random arrangements and of changes to the lowest. Another learned potential also ranked the lowest, with short anneals. DFT relaxed up to 4 of each count, and a lower one may exist.", "reaction": "BH3(g) → BH* + H2(g)", "how_to_read": "A further copy's energy is the mean for those added since the row before. Structures have z from the clean slab's highest atom. Distances between copies leave out H. Only the last listed copy vibrates, with everything else still, and it needn't be a typical one.", "clean_face_in_rev-vdW-DF2": {"sides_Å": [[10.91, 0.0], [0.0, 10.91]], "repeats_of_its_smallest_cell": 16, "work_function_eV": 5.81, "highest_atoms_Å": "Ir 1.36 1.36 -1.82; Ir 1.36 4.09 -1.82; Ir 1.36 6.82 -1.82; Ir 1.36 9.55 -1.82; Ir 4.09 1.36 -1.82; Ir 4.09 4.09 -1.82; Ir 4.09 6.82 -1.82; Ir 4.09 9.55 -1.82; Ir 6.82 1.36 -1.82; Ir 6.82 4.09 -1.82; Ir 6.82 6.82 -1.82; Ir 6.82 9.55 -1.82; Ir 9.55 1.36 -1.82; Ir 9.55 4.09 -1.82; Ir 9.55 6.82 -1.82; Ir 9.55 9.55 -1.82; Ir 0.00 0.00 0.00; Ir 0.00 2.73 0.00; Ir 0.00 5.46 0.00; Ir 0.00 8.19 0.00; Ir 2.73 0.00 0.00; Ir 2.73 2.73 0.00; Ir 2.73 5.46 0.00; Ir 2.73 8.19 0.00; Ir 5.46 0.00 0.00; Ir 5.46 2.73 0.00; Ir 5.46 5.46 0.00; Ir 5.46 8.19 0.00; Ir 8.19 0.00 0.00; Ir 8.19 2.73 0.00; Ir 8.18 5.46 0.00; Ir 8.19 8.19 0.00"}, "layers": [{"copies": 1, "per_nm²": 0.8, "each_further_copy_eV": {"rev-vdW-DF2": -2.65, "r²SCAN+rVV10": -2.86, "optB88-vdW": -2.47, "RPBE": -2.34, "range": "0.52 eV, 20% of their mean size (0.39 eV without RPBE)", "signs": "agree"}, "in_rev-vdW-DF2": {"copies_by_their_bonds": {"B to 4 Ir": 1}, "bonds_to_the_slab_Å": {"B–Ir": "2.22"}, "mean_bader_charge_e": 0.14, "work_function_eV": 5.84, "largest_move_of_a_slab_atom_Å": 0.05, "the_last_copy's_wavenumbers_cm-1": "356 358 444 540 544 2455", "structure_Å": "B 6.82 6.82 1.17; H 6.82 6.82 2.38"}}, {"copies": 3, "per_nm²": 2.5, "each_further_copy_eV": {"rev-vdW-DF2": -2.67, "r²SCAN+rVV10": -2.87, "optB88-vdW": -2.49, "RPBE": -2.36, "range": "0.51 eV, 20% of their mean size (0.38 eV without RPBE)", "signs": "agree"}, "mean_of_all_copies_eV": {"rev-vdW-DF2": -2.66, "r²SCAN+rVV10": -2.87, "optB88-vdW": -2.49, "RPBE": -2.35}, "in_rev-vdW-DF2": {"copies_by_their_bonds": {"B to 4 Ir": 3}, "bonds_to_the_slab_Å": {"B–Ir": "2.21 to 2.22"}, "to_the_nearest_other_copy_Å": "3.86", "mean_bader_charge_e": 0.15, "work_function_eV": 5.89, "largest_move_of_a_slab_atom_Å": 0.1, "the_last_copy's_wavenumbers_cm-1": "354 375 437 543 548 2455", "structure_Å": "B 6.82 6.82 1.18; H 6.81 6.83 2.39; B 1.37 1.36 1.18; H 1.38 1.35 2.39; B 9.55 4.09 1.18; H 9.55 4.09 2.40"}}, {"copies": 6, "per_nm²": 5.0, "each_further_copy_eV": {"rev-vdW-DF2": -2.68, "r²SCAN+rVV10": -2.88, "optB88-vdW": -2.5, "RPBE": -2.35, "range": "0.53 eV, 20% of their mean size (0.38 eV without RPBE)", "signs": "agree"}, "mean_of_all_copies_eV": {"rev-vdW-DF2": -2.67, "r²SCAN+rVV10": -2.87, "optB88-vdW": -2.49, "RPBE": -2.35}, "in_rev-vdW-DF2": {"copies_by_their_bonds": {"B to 4 Ir": 6}, "bonds_to_the_slab_Å": {"B–Ir": "2.21 to 2.23"}, "to_the_nearest_other_copy_Å": "3.86", "mean_bader_charge_e": 0.16, "work_function_eV": 5.95, "largest_move_of_a_slab_atom_Å": 0.09, "the_last_copy's_wavenumbers_cm-1": "372 373 422 550 553 2455", "structure_Å": "B 6.82 6.82 1.17; H 6.82 6.82 2.38; B 4.09 9.55 1.18; H 4.09 9.55 2.39; B 1.36 6.82 1.17; H 1.36 6.82 2.38; B 1.36 1.36 1.17; H 1.36 1.36 2.38; B 6.82 1.36 1.17; H 6.82 1.36 2.38; B 9.55 4.09 1.18; H 9.55 4.09 2.39"}}, {"copies": 9, "per_nm²": 7.6, "each_further_copy_eV": {"rev-vdW-DF2": -2.45, "r²SCAN+rVV10": -2.61, "optB88-vdW": -2.27, "RPBE": -2.08, "range": "0.53 eV, 23% of their mean size (0.34 eV without RPBE)", "signs": "agree"}, "mean_of_all_copies_eV": {"rev-vdW-DF2": -2.6, "r²SCAN+rVV10": -2.79, "optB88-vdW": -2.42, "RPBE": -2.26}, "in_rev-vdW-DF2": {"copies_by_their_bonds": {"B to 4 Ir": 9}, "bonds_to_the_slab_Å": {"B–Ir": "2.19 to 2.26"}, "to_the_nearest_other_copy_Å": "2.81 to 3.81", "mean_bader_charge_e": 0.19, "work_function_eV": 6.0, "largest_move_of_a_slab_atom_Å": 0.13, "the_last_copy's_wavenumbers_cm-1": "369 371 414 535 538 2455", "structure_Å": "B 6.74 6.82 1.20; H 6.73 6.82 2.41; B 1.44 6.82 1.20; H 1.46 6.82 2.41; B 9.55 4.02 1.20; H 9.55 4.00 2.41; B 4.09 9.55 1.16; H 4.09 9.56 2.38; B 4.09 4.09 1.16; H 4.09 4.09 2.38; B 9.55 6.82 1.31; H 9.55 6.82 2.50; B 6.82 1.36 1.16; H 6.82 1.36 2.37; B 9.55 9.63 1.20; H 9.55 9.64 2.41; B 1.37 1.36 1.16; H 1.37 1.36 2.38"}}, {"copies": 12, "per_nm²": 10.1, "each_further_copy_eV": {"rev-vdW-DF2": -2.01, "r²SCAN+rVV10": -2.11, "optB88-vdW": -1.84, "RPBE": -1.6, "range": "0.51 eV, 27% of their mean size (0.27 eV without RPBE)", "signs": "agree"}, "mean_of_all_copies_eV": {"rev-vdW-DF2": -2.45, "r²SCAN+rVV10": -2.62, "optB88-vdW": -2.27, "RPBE": -2.09}, "in_rev-vdW-DF2": {"copies_by_their_bonds": {"B to 4 Ir": 12}, "bonds_to_the_slab_Å": {"B–Ir": "2.17 to 2.30"}, "to_the_nearest_other_copy_Å": "2.81", "mean_bader_charge_e": 0.22, "work_function_eV": 6.12, "largest_move_of_a_slab_atom_Å": 0.19, "the_last_copy's_wavenumbers_cm-1": "313 350 472 737 746 2572", "structure_Å": "B 4.17 6.74 1.24; H 4.18 6.74 2.45; B 6.90 9.47 1.24; H 6.91 9.46 2.45; B 9.63 1.28 1.24; H 9.64 1.28 2.45; B 1.45 4.01 1.24; H 1.45 4.01 2.45; B 4.01 1.45 1.24; H 4.01 1.45 2.45; B 6.74 4.18 1.24; H 6.74 4.18 2.45; B 9.47 6.90 1.24; H 9.46 6.91 2.45; B 1.28 9.63 1.24; H 1.28 9.64 2.45; B 6.82 1.36 1.32; H 6.82 1.36 2.51; B 9.55 4.09 1.32; H 9.55 4.09 2.51; B 1.36 6.82 1.32; H 1.36 6.82 2.51; B 4.09 9.55 1.32; H 4.09 9.55 2.51"}}, {"copies": 16, "per_nm²": 13.4, "each_further_copy_eV": {"rev-vdW-DF2": -1.88, "r²SCAN+rVV10": -1.94, "optB88-vdW": -1.69, "RPBE": -1.46, "range": "0.48 eV, 28% of their mean size (0.25 eV without RPBE)", "signs": "agree"}, "mean_of_all_copies_eV": {"rev-vdW-DF2": -2.31, "r²SCAN+rVV10": -2.45, "optB88-vdW": -2.13, "RPBE": -1.94}, "in_rev-vdW-DF2": {"copies_by_their_bonds": {"B to 4 Ir": 16}, "bonds_to_the_slab_Å": {"B–Ir": "2.26 to 2.27"}, "to_the_nearest_other_copy_Å": "2.73", "mean_bader_charge_e": 0.25, "work_function_eV": 6.24, "largest_move_of_a_slab_atom_Å": 0.15, "the_last_copy's_wavenumbers_cm-1": "313 314 478 767 774 2573", "structure_Å": "B 4.09 4.09 1.33; H 4.09 4.09 2.53; B 9.55 4.09 1.33; H 9.55 4.09 2.53; B 1.36 6.82 1.33; H 1.36 6.82 2.53; B 9.55 1.36 1.33; H 9.55 1.36 2.53; B 4.09 1.36 1.33; H 4.09 1.36 2.53; B 4.09 6.82 1.33; H 4.09 6.82 2.53; B 9.55 6.82 1.33; H 9.55 6.82 2.53; B 6.82 4.09 1.33; H 6.82 4.09 2.53; B 1.36 9.55 1.33; H 1.36 9.55 2.53; B 4.09 9.55 1.33; H 4.09 9.55 2.53; B 9.55 9.55 1.33; H 9.55 9.55 2.53; B 6.82 1.36 1.33; H 6.82 1.36 2.53; B 6.82 6.82 1.33; H 6.82 6.82 2.53; B 6.82 9.55 1.33; H 6.82 9.55 2.53; B 1.37 1.36 1.33; H 1.36 1.36 2.53; B 1.36 4.09 1.33; H 1.36 4.09 2.53"}}, {"copies": 17, "per_nm²": 14.3, "each_further_copy_eV": {"rev-vdW-DF2": -1.38, "r²SCAN+rVV10": -1.62, "optB88-vdW": -1.14, "RPBE": -1.07, "range": "0.55 eV, 42% of their mean size (0.48 eV without RPBE)", "signs": "agree"}, "mean_of_all_copies_eV": {"rev-vdW-DF2": -2.25, "r²SCAN+rVV10": -2.4, "optB88-vdW": -2.07, "RPBE": -1.88}, "in_rev-vdW-DF2": {"copies_by_their_bonds": {"B to 4 Ir": 14, "B to 2 Ir": 2, "B to 1 Ir": 1}, "bonds_to_the_slab_Å": {"B–Ir": "2.14 to 2.32"}, "to_the_nearest_other_copy_Å": "1.71 to 2.73", "contacts_of_bonding_length_between_copies": {"B–B": 4, "B–H": 4}, "mean_bader_charge_e": 0.23, "work_function_eV": 5.53, "largest_move_of_a_slab_atom_Å": 0.24, "the_last_copy_is_bonded": "B to 4 Ir", "the_last_copy's_wavenumbers_cm-1": "313 332 490 775 781 2562", "structure_Å": "B 1.38 4.12 1.34; H 1.36 4.14 2.54; B 4.13 1.36 1.33; H 4.09 1.33 2.53; B 6.86 6.78 1.33; H 6.82 6.75 2.53; B 1.32 6.76 1.36; H 1.37 6.73 2.56; B 6.87 1.34 1.34; H 6.82 1.30 2.53; B 1.38 1.32 1.16; H 1.50 1.04 2.49; B 9.53 4.21 1.14; H 9.51 3.97 2.42; B 4.12 9.54 1.33; H 4.09 9.58 2.53; B 0.67 10.93 2.26; H -0.09 10.94 3.18; B 1.40 9.58 1.16; H 1.48 9.86 2.48; B 9.52 2.67 1.88; H 9.50 2.03 2.88; B 6.79 9.55 1.32; H 6.82 9.56 2.52; B 9.51 8.05 1.87; H 9.49 7.39 2.86; B 9.47 9.60 1.14; H 9.44 9.34 2.41; B 6.80 4.10 1.32; H 6.82 4.11 2.52; B 4.10 6.81 1.35; H 4.11 6.81 2.55; B 4.10 4.10 1.35; H 4.11 4.10 2.54"}}, {"copies": 19, "per_nm²": 15.9, "each_further_copy_eV": {"rev-vdW-DF2": -1.29, "r²SCAN+rVV10": -1.31, "optB88-vdW": -1.05, "RPBE": -0.92, "range": "0.39 eV, 34% of their mean size (0.26 eV without RPBE)", "signs": "agree"}, "mean_of_all_copies_eV": {"rev-vdW-DF2": -2.15, "r²SCAN+rVV10": -2.29, "optB88-vdW": -1.96, "RPBE": -1.78}, "in_rev-vdW-DF2": {"copies_by_their_bonds": {"B to 4 Ir": 16, "B to 1 Ir": 3}, "bonds_to_the_slab_Å": {"B–Ir": "2.15 to 2.33"}, "to_the_nearest_other_copy_Å": "1.86 to 2.67", "contacts_of_bonding_length_between_copies": {"B–B": 6, "B–H": 6}, "mean_bader_charge_e": 0.24, "work_function_eV": 5.16, "largest_move_of_a_slab_atom_Å": 0.33, "the_last_copy_is_bonded": "B to 1 Ir", "the_last_copy's_wavenumbers_cm-1": "511 585 594 815 913 2614", "structure_Å": "B 9.52 6.84 1.35; H 9.56 6.80 2.55; B 6.84 6.85 1.35; H 6.84 6.85 2.55; B 6.84 9.53 1.35; H 6.84 9.52 2.55; B 9.52 9.53 1.35; H 9.56 9.57 2.55; B 9.62 4.17 1.35; H 9.69 4.24 2.55; B 6.79 4.07 1.17; H 6.64 3.80 2.49; B 4.21 6.89 1.38; H 4.26 6.91 2.57; B 1.32 6.78 1.19; H 1.16 6.51 2.51; B 4.21 9.48 1.38; H 4.26 9.46 2.57; B 1.32 9.59 1.19; H 1.17 9.86 2.51; B 9.62 1.28 1.35; H 9.69 1.22 2.55; B 6.79 1.39 1.17; H 6.64 1.66 2.49; B 1.33 4.14 1.19; H 1.17 4.40 2.51; B 4.19 4.04 1.35; H 4.27 3.99 2.54; B 1.99 5.46 2.33; H 2.68 5.46 3.30; B 1.33 1.32 1.19; H 1.17 1.06 2.51; B 1.99 0.00 2.33; H 2.68 0.00 3.30; B 4.19 1.42 1.35; H 4.27 1.47 2.54; B 7.44 2.73 2.31; H 8.14 2.73 3.28"}}, {"copies": 25, "per_nm²": 21.0, "each_further_copy_eV": {"rev-vdW-DF2": -0.61, "r²SCAN+rVV10": -0.64, "optB88-vdW": -0.42, "RPBE": -0.22, "range": "0.42 eV, 89% of their mean size (0.22 eV without RPBE)", "signs": "agree"}, "mean_of_all_copies_eV": {"rev-vdW-DF2": -1.78, "r²SCAN+rVV10": -1.89, "optB88-vdW": -1.59, "RPBE": -1.41}, "in_rev-vdW-DF2": {"copies_by_their_bonds": {"B to 4 Ir": 15, "B to 1 Ir": 8, "B to 3 Ir": 1, "B to 2 Ir": 1}, "bonds_to_the_slab_Å": {"B–Ir": "2.08 to 2.44"}, "to_the_nearest_other_copy_Å": "1.65 to 2.50", "contacts_of_bonding_length_between_copies": {"B–B": 17, "B–H": 14}, "mean_bader_charge_e": 0.2, "work_function_eV": 4.14, "largest_move_of_a_slab_atom_Å": 0.55, "the_last_copy_is_bonded": "B to 1 Ir", "the_last_copy's_wavenumbers_cm-1": "516 595 605 824 916 2611", "structure_Å": "B 9.56 1.16 1.32; H 9.59 0.91 2.60; B 1.25 9.55 1.18; H 1.16 9.66 2.51; B 6.85 9.49 1.20; H 6.67 9.24 2.51; B 1.36 1.22 1.42; H 1.07 0.66 2.68; B 6.84 6.90 1.18; H 6.68 7.14 2.51; B 1.23 6.84 1.21; H 1.16 6.82 2.54; B 10.06 2.14 2.75; H 10.86 1.95 3.62; B 1.97 10.72 2.41; H 2.70 10.66 3.35; B 6.79 1.39 1.25; H 6.50 1.53 2.58; B 5.44 0.76 2.36; H 5.40 0.05 3.33; B 3.49 8.21 2.31; H 2.80 8.22 3.28; B 9.48 4.27 1.32; H 9.42 4.44 2.62; B 8.82 3.24 2.67; H 7.97 3.48 3.49; B 4.16 9.44 1.15; H 4.31 9.22 2.48; B 1.94 5.74 2.50; H 2.68 5.81 3.43; B 1.23 4.35 1.59; H 1.01 4.93 2.83; B 4.14 6.94 1.17; H 4.31 7.19 2.49; B 5.41 4.73 2.34; H 5.37 5.44 3.31; B 4.18 1.44 1.18; H 4.39 1.57 2.52; B 6.73 4.10 1.21; H 6.45 3.97 2.54; B 4.15 4.02 1.18; H 4.38 3.90 2.51; B 9.62 6.77 1.37; H 9.67 6.73 2.57; B 9.65 9.60 1.36; H 9.73 9.64 2.56; B 1.66 2.80 2.03; H 1.98 2.68 3.19; B 7.49 8.19 2.34; H 8.15 8.19 3.33"}}, {"copies": 28, "per_nm²": 23.5, "each_further_copy_eV": {"rev-vdW-DF2": -0.11, "r²SCAN+rVV10": -0.04, "optB88-vdW": 0.07, "RPBE": 0.35, "range": "0.46 eV, 323% of their mean size (0.18 eV without RPBE)", "signs": "differ"}, "mean_of_all_copies_eV": {"rev-vdW-DF2": -1.6, "r²SCAN+rVV10": -1.69, "optB88-vdW": -1.41, "RPBE": -1.22}, "in_rev-vdW-DF2": {"copies_by_their_bonds": {"B to 4 Ir": 14, "B to 1 Ir": 12, "B to 2 Ir": 1, "B to 3 Ir": 1}, "bonds_to_the_slab_Å": {"B–Ir": "2.08 to 2.51"}, "to_the_nearest_other_copy_Å": "1.64 to 2.71", "contacts_of_bonding_length_between_copies": {"B–B": 25, "B–H": 14}, "mean_bader_charge_e": 0.18, "work_function_eV": 4.33, "largest_move_of_a_slab_atom_Å": 0.44, "the_last_copy_is_bonded": "B to 1 Ir", "the_last_copy's_wavenumbers_cm-1": "396 630 682 762 835 2594", "structure_Å": "B 1.43 3.95 1.32; H 1.81 3.56 2.55; B 0.73 5.74 2.49; H -0.13 5.90 3.32; B 9.62 4.14 1.31; H 9.72 4.20 2.59; B 1.36 1.46 1.11; H 1.44 1.56 2.40; B 9.52 1.45 1.28; H 9.46 1.40 2.60; B 1.33 6.84 1.22; H 1.30 6.93 2.51; B 1.94 0.33 2.34; H 2.65 0.41 3.30; B 8.51 4.80 2.55; H 8.63 5.67 3.37; B 0.32 10.48 2.46; H 0.13 11.04 3.51; B 4.20 3.94 1.27; H 4.35 3.80 2.45; B 7.51 3.49 2.60; H 7.38 2.70 3.48; B 9.58 6.92 1.11; H 9.59 6.99 2.41; B 4.09 1.44 1.08; H 4.29 1.62 2.40; B 8.55 0.40 2.48; H 7.77 0.66 3.33; B 9.60 9.92 1.84; H 9.13 10.36 3.06; B 4.26 6.64 1.24; H 4.60 6.44 2.54; B -0.07 8.84 2.36; H 0.10 8.19 3.36; B 1.54 9.52 1.74; H 2.17 9.26 3.04; B 6.63 4.06 1.19; H 6.27 3.92 2.45; B 3.04 8.59 2.48; H 3.24 7.75 3.30; B 9.07 8.20 2.24; H 8.40 8.15 3.25; B 6.64 1.41 1.16; H 6.29 1.61 2.46; B 5.31 0.78 2.28; H 5.27 0.14 3.29; B 6.82 6.74 1.17; H 6.64 6.58 2.49; B 4.08 9.50 1.26; H 4.03 9.48 2.59; B 5.56 7.32 2.35; H 5.56 7.99 3.33; B 6.83 9.52 1.38; H 6.81 9.53 2.57; B 2.11 4.83 2.64; H 2.88 4.83 3.55"}}], "denser_layers": "The search stopped at our limit of 24 copies a nm². The last rows may lie past any real saturation.", "lower_structures": ["In rev-vdW-DF2, with 28 in the cell, a start in which a copy broke up ended 0.91 eV a cell lower, so that layer is at best metastable."], "whether_the_methods_agree_on_further_copies": {"margin_eV": 0.05, "on_each_member's_sign": {"agree": 9, "disagree": 1}, "on_each_pair's_order": {"agree": 42, "disagree": 0, "too_close_to_tell": 3}}, "run_times": ["a search for a fragment's layers with the learned potential PET-MAD (136 atoms): 1,933 s on 16 vCPUs (AMD EPYC).", "anneals by molecular dynamics, and relaxations with a learned potential, and not DFT, 10 runs (82 to 136 atoms): 86 to 116 s each on one shared H100.", "relaxations with a learned potential, and not DFT, 10 runs (82 to 136 atoms): 1 to 2 s each on one shared H100.", "rev-vdW-DF2 relaxation of a slab in our DFT code, 39 runs (80 to 136 atoms): 58 to 774 s each on 16 vCPUs (AMD EPYC, Intel Xeon).", "rev-vdW-DF2 single point on a slab in our DFT code, with a search for lower electronic states, 12 runs (80 to 136 atoms): 29 to 1,193 s each on 16 vCPUs (AMD EPYC, Intel Xeon).", "r²SCAN+rVV10 single point on a slab in our DFT code, with a search for lower electronic states, 11 runs (80 to 136 atoms): 193 to 692 s each on 16 vCPUs (AMD EPYC, Intel Xeon).", "optB88-vdW single point on a slab in our DFT code, with a search for lower electronic states, 11 runs (80 to 136 atoms): 49 to 295 s each on 16 vCPUs (AMD EPYC, Intel Xeon).", "RPBE single point on a slab in our DFT code, with a search for lower electronic states, 11 runs (80 to 136 atoms): 47 to 168 s each on 16 vCPUs (AMD EPYC, Intel Xeon).", "rev-vdW-DF2 force constants of an adsorbate by finite differences in our DFT code, 10 runs (82 to 136 atoms): 235 to 1,041 s each on 16 vCPUs (AMD EPYC, Intel Xeon)."]}